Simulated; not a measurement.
{"formula": "BaIrO3", "space_group": "Pm-3m", "property": "sound speeds, the Debye temperature, and rough estimates of the thermal conductivity", "method": {"name": "Christoffel's equation for sound, starting from the crystal as relaxed in revPBE+D3", "program": "dft", "run_in": "revPBE+D3", "by_quantity": ["Debye temperature, longitudinal speed of sound, transverse speed of sound: revPBE+D3, from the elastic constants"], "in_general": "The elastic constants, from strained cells in the ground state's own method, give the speeds and the Debye temperature. Cahill's model gives the conductivity of a glass, and Slack's formula a rough one for the crystal, with no scattering calculated and the anharmonicity guessed from Poisson's ratio. In our test on 51 measured crystals, with r²SCAN's elastic constants, Slack's was typically off by a factor of 2.6, either way. The ground state's own program gives the stresses. Our own scripts fit the elastic constants to them, and apply the published formulas."}, "values": {"longitudinal_sound_speed_of_a_polycrystal_in_km/s": 5.17, "shear_sound_speed_of_a_polycrystal_in_km/s": 2.65, "Debye_mean_of_the_sound_speeds_in_km/s": 2.96, "highest_sound_speed_in_any_direction_in_km/s": 5.24, "lowest_sound_speed_in_any_direction_in_km/s": 2.49, "acoustic_impedance_of_a_polycrystal_in_MRayl": 49.3, "Debye_temperature_from_the_elastic_constants_in_K": 374, "least_lattice_thermal_conductivity_at_300_K_by_Cahill's_model_in_W/(m_K)": 0.93, "lattice_thermal_conductivity_at_300_K_by_Slack's_formula_in_W/(m_K)": null}, "structure": {"cell": {"a": 4.036}, "sites": [["Ba", "1a", 0, 0, 0], ["Ir", "1b", 0.5, 0.5, 0.5], ["O", "3c", 0, 0.5, 0.5]], "relaxed_in": "revPBE+D3", "starting_structure": "a calculated one from the Materials Project"}, "notes_on_the_results": {"notes": ["Sound, from the elastic constants by the DFT code's revPBE+D3: in a polycrystal 5.17 km/s lengthwise and 2.65 in shear, from a bulk modulus of 165 GPa, a shear modulus of 66.8 GPa and a density of 9.53 g/cm³. Its acoustic impedance is 49.3 MRayl.", "The three waves' speeds in km/s are 5.06, 2.75 and 2.75 along a. Over all directions they range from 2.49 to 5.24.", "Debye temperature: 374 K, from a mean speed of 2.96 km/s, which is over the single crystal's directions and weights the slowest waves most.", "Cahill's model gives 0.93 W/(m K) at 300 K for the conductivity that its lattice would have as a glass, which is roughly the least that it could have.", "In revPBE+D3 it is a metal, whose electrons carry and scatter heat, so Slack's estimate is left out."]}, "run_times": {"this_calculation": ["revPBE+D3 relaxation in a fixed cell for the elastic constants, 2 runs (5 atoms, 17×17×17 k-mesh, 1 step): 7 to 9 s each on 16 vCPUs."]}}